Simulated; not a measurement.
{"step": "MoCl* → Mo* + Cl*", "face": "Mo(111)", "about": "Part of a network of reactions for the thermal atomic layer deposition of Mo on itself. The slab was cut from the crystal at rev-vdW-DF2's lattice (a = 3.149 Å), and is 9.7 Å thick, with its lowest 50% of atoms held. In rev-vdW-DF2 its surface energy is 8% above that of the lowest face that was tried, (110). In rev-vdW-DF2's tests of this slab with Cl, CO and an adatom, a finer k-mesh than the energies' moved an energy of adsorption by up to 0.03 eV (1.5%), a wider cell (where the site was the same) by 0.010 eV (0.6%), and more held layers by 0.06 eV (3.7%), where the percentages are of those energies' mean size.", "method": "Plane-wave PAW DFT in our DFT code. rev-vdW-DF2 made the structures and vibrations, from starts that learned potentials proposed, and r²SCAN+rVV10, optB88-vdW and RPBE are single points on those structures. optB88-vdW is close kin to rev-vdW-DF2, so their agreement shows little, and RPBE has no dispersion, so it binds large fragments too weakly. A star marks what is adsorbed. Each fragment is alone in its cell on a clean face, where a film that grows is crowded and rough. Energies are electronic, with no zero-point energy unless they say so. The slab is Mo84, with its lowest 42 atoms held, in a cell of 1.20 nm² by 25 Å, with a dipole correction. Its k-mesh is 2×2 shifted for structures and 3×3 shifted for energies, which are extrapolated from a Gaussian smearing of 0.2 eV. Each energy had a search for lower electronic states. rev-vdW-DF2's also tested for a magnet, and the other methods have spin only where it found one. Wavenumbers are with the slab held still, so by the reduced mass the stretch of a bond to one of its atoms is too low, by up to about half where that atom is much the lighter. Reactants and products are each at their lowest found, and apart, from runs that aren't among those timed here. Atoms count as bonded within 1.22 times the sum of their covalent radii plus 0.1 Å, and hollows of different stacking aren't told apart.", "search": "The learned potential PET-MAD began 18 scans and 40 guesses with the bonds half made, and refined the lowest, which it also tried at 24 other places. Another learned potential climbed from 32 copies of the lowest tops. DFT tried 2 of the lowest paths, and a lower one may exist. Moves between sites and conformers are taken to be faster than the step. One calculator jumped between all these structures, which is the likely cause of any warning on its trajectory's energy.", "known_errors": ["Against 15 barriers of small molecules on Ru, Rh, Ir and NiAl, derived from measurements (three are those of functionals that match molecular beams, one of them RPBE), the mean absolute error was 0.41 eV (46% of the mean size) in rev-vdW-DF2, 0.50 (55%) in r²SCAN+rVV10, 0.35 (39%) in optB88-vdW and 0.16 (18%) in RPBE. On average rev-vdW-DF2 put the 7 from the gas 0.56 eV (77%) too low, the 5 splittings on the surface 0.29 eV (31%) too low and the 3 recombinations 0.28 eV (22%) too high. In rev-vdW-DF2, 29 differences between them of over 0.2 eV (0.87 on average) were 58% off, and 86% had the right sign. So rev-vdW-DF2 missed our pass mark (0.2 eV and 25%, with differences under 50% off and 85% right in sign). RPBE met it. Trends between faces are barely tested. No measured case had a halogen, a precursor or a large ligand, or was on Mo or a silicide.", "In all 26 whole reactions that were checked against tabulated enthalpies (of metal halides, carbonyls and RuO₄), all four methods put the way from the gaseous precursor to the film too far uphill, by a mean 1.6 to 1.9 eV a molecule (47% to 57% of the mean size). Their spread doesn't show this error, and how it's shared among the steps is unknown.", "A random 162 steps were searched again on PET-MAD alone, about three times as hard and from another seed. In rev-vdW-DF2 its top was over 0.1 eV lower (about 14% of a typical barrier) in 24, and that much higher in 11. Only 10 of the lower ones were converged saddles that lead to the products, and those were at most 0.5 eV lower.", "As a test of the program alone, VASP made r²SCAN+rVV10 single points on the same structures for 1099 steps of smaller fragments without spin. Its barriers differed from our DFT code's by a mean 0.004 eV (0.6% of their mean size), and by at most 0.03."], "outcome": "The top is a saddle that was converged on DFT's forces, with a negative curvature along its mode. DFT relaxations from its two sides gave the structures before and after it. Those could stop at 0.05 eV/Å, so either may be a shelf and no true minimum.", "top_above_the_reactants_eV": {"rev-vdW-DF2": 0.39, "r²SCAN+rVV10": 0.41, "optB88-vdW": 0.39, "RPBE": 0.52, "range": "0.13 eV, 30% of their mean size (0.02 eV without RPBE)"}, "reaction_energy_eV": {"rev-vdW-DF2": 0.15, "r²SCAN+rVV10": 0.15, "optB88-vdW": 0.14, "RPBE": 0.24, "range": "0.10 eV, 59% of their mean size (0.01 eV without RPBE)", "signs": "agree"}, "rates": {"about": "By transition-state theory, at kT/h over the highest in free energy of the top and the two sides, with no tunnelling, diffusion or count of equivalent paths. Where two fragments meet, a constant is per site, and is to be multiplied by both coverages. The adsorbate's atoms vibrate harmonically on a rigid slab, with imaginary modes and those under 50 cm⁻¹ raised to that, which understates the entropy of what is loosely bound.", "°C": [200, 300, 400], "forward": {"rev-vdW-DF2_zero_point_change_to_the_top_eV": -0.01, "rev-vdW-DF2_prefactor_over_the_top_at_300_°C_per_s": "3.3e+12", "log10_rate_constant_per_s": {"rev-vdW-DF2": [8.5, 9.2, 9.7], "r²SCAN+rVV10": [8.2, 9.0, 9.5], "optB88-vdW": [8.5, 9.2, 9.7], "RPBE": [7.1, 8.1, 8.7], "range": [1.4, 1.1, 1.0], "range_without_RPBE": [0.3, 0.2, 0.2]}}, "backward": {"rev-vdW-DF2_zero_point_change_to_the_top_eV": 0.0, "rev-vdW-DF2_prefactor_over_the_top_at_300_°C_per_s": "1.6e+12", "log10_rate_constant_per_s": {"rev-vdW-DF2": [9.7, 10.1, 10.4], "r²SCAN+rVV10": [9.4, 9.9, 10.3], "optB88-vdW": [9.5, 10.0, 10.3], "RPBE": [9.3, 9.8, 10.2], "range": [0.4, 0.3, 0.2], "range_without_RPBE": [0.3, 0.2, 0.1]}}}, "in_rev-vdW-DF2": {"apart": {"MoCl*": "Mo to 7 Mo; Cl to 1 Mo", "Mo*": "Mo to 7 Mo", "Cl*": "Cl to 3 Mo"}, "along_the_path": {"before": {"eV_against_the_top_on_the_structures_mesh": -0.38, "parting_Mo1–Cl2_Å": 2.46, "bonded": "Mo to 7 Mo; Cl to 1 Mo"}, "top": {"eV_against_the_top_on_the_structures_mesh": 0.0, "parting_Mo1–Cl2_Å": 3.2, "bonded": "Mo to 7 Mo; Cl to 3 Mo"}, "after": {"eV_against_the_top_on_the_structures_mesh": -0.03, "parting_Mo1–Cl2_Å": 3.6, "bonded": "Mo to 7 Mo; Cl to 2 Mo"}}, "at_the_top": {"bonds_to_the_slab_Å": {"Mo1–Mo(s)": [2.4, 2.62, 2.71, 2.74, 2.99, 3.0, 3.03], "Cl2–Mo(s)": [2.53, 2.71, 2.84]}, "bader_charge_e": -0.72, "bader_charges_e": {"Mo1": -0.09, "Cl2": -0.64}, "work_function_eV": {"clean": 4.27, "with_it": 4.31}, "d_band_centre_of_the_bonded_atoms_when_clean_eV": -0.16, "largest_move_of_a_slab_atom_Å": 0.12, "wavenumbers_cm-1": "42i 85 114 120 208 219", "structure_Å": "Mo1 0.00 0.00 0.84; Cl2 1.73 -2.55 1.70; Mo(s) 0.03 -0.03 -1.56; Mo(s) 0.85 -2.48 -0.67; Mo(s) 1.74 1.91 -0.67; Mo(s) -2.54 0.48 -0.69; Mo(s) -1.72 -1.94 0.05; Mo(s) 2.58 -0.54 0.10; Mo(s) -0.82 2.37 0.07; Mo(s) 1.73 -4.87 0.06"}}, "run_times": ["a search for a fragment's poses with the learned potential PET-MAD (86 atoms): 90 s on 16 vCPUs (AMD EPYC).", "a search for a step's saddles with the learned potential PET-MAD (86 atoms): 413 s on 16 vCPUs (AMD EPYC).", "rev-vdW-DF2 search for a saddle and its ends in our DFT code, with the learned potential PET-MAD choosing the steps (86 atoms): 749 s on 16 vCPUs (AMD EPYC).", "rev-vdW-DF2 relaxation of a slab in our DFT code (84 atoms): 71 s on 16 vCPUs (Intel Xeon).", "rev-vdW-DF2 single point on a slab in our DFT code, with a search for lower electronic states, 3 runs (84 to 86 atoms): 55 to 1,480 s each on 16 vCPUs (AMD EPYC, Intel Xeon).", "r²SCAN+rVV10 single point on a slab in our DFT code, with a search for lower electronic states, 2 runs (84 to 86 atoms): 183 to 636 s each on 16 vCPUs (AMD EPYC, Intel Xeon).", "optB88-vdW single point on a slab in our DFT code, with a search for lower electronic states, 2 runs (84 to 86 atoms): 81 to 111 s each on 16 vCPUs (Intel Xeon).", "RPBE single point on a slab in our DFT code, with a search for lower electronic states, 2 runs (84 to 86 atoms): 140 to 168 s each on 16 vCPUs (Intel Xeon).", "searches for saddles and their ends with a learned potential, and not DFT (86 atoms): 35 s on one shared H100.", "rev-vdW-DF2 force constants of an adsorbate by finite differences in our DFT code (86 atoms): 189 s on 16 vCPUs (AMD EPYC)."]}